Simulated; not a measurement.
{"formula": "C5H9NO6S", "space_group": "P-1", "property": "band gap under pressure", "method": {"name": "r²SCAN+rVV10, from cells of slightly less and more volume with the shape and atoms relaxed, at 0 K", "program": "dft", "known_error": "In our tests of r²SCAN on nine mostly stiff crystals without moments, the gap's dE/d ln V was on average 1.0 eV from the measured one and its dE/dP 7 meV per GPa, though a soft crystal's error per GPa can be many times that."}, "notes": ["Its molecules, chains or layers are only weakly bound to one another, so the modulus, and any slope per GPa, is rough.", "The remaining notes are on the crystal's structure and ground state.", "In a crystal of molecules, the gap in r²SCAN+rVV10 was typically 35 to 45% narrower than by G₀W₀ in our tests."], "caution": "Some of these results are doubtful; see the notes after them.", "values": {"gap_slope_with_pressure_meV_per_GPa": -117, "gap_slope_with_log_volume_eV": 1.63, "least_direct_gap_slope_with_log_volume_eV": 0.97, "hydrostatic_bulk_modulus_GPa": 13.8}, "structure": {"cell": {"a": 5.619, "b": 8.603, "c": 9.622, "alpha": 111.12, "beta": 102.12, "gamma": 98.88}, "sites": [["C", "2i", 0.083, 0.199, 0.1036], ["C", "2i", 0.1448, 0.7972, 0.8302], ["C", "2i", 0.2911, 0.1764, 0.5742], ["C", "2i", 0.4124, 0.2207, 0.7446], ["C", "2i", 0.3903, 0.608, 0.1714], ["H", "2i", 0.1244, 0.2679, 0.4392], ["H", "2i", 0.242, 0.595, 0.384], ["H", "2i", 0.2611, 0.2259, 0.8007], ["H", "2i", 0.311, 0.587, 0.0504], ["H", "2i", 0.3506, 0.9446, 0.3039], ["H", "2i", 0.3773, 0.9649, 0.7118], ["H", "2i", 0.4354, 0.2089, 0.1531], ["H", "2i", 0.3981, 0.8922, 0.126], ["H", "2i", 0.4782, 0.5041, 0.1738], ["O", "2i", 0.0585, 0.1735, 0.9678], ["O", "2i", 0.119, 0.7875, 0.6949], ["O", "2i", 0.2428, 0.3094, 0.5486], ["O", "2i", 0.2421, 0.03, 0.476], ["O", "2i", 0.2936, 0.219, 0.2055], ["O", "2i", 0.3498, 0.8113, 0.9229], ["N", "2i", 0.4816, 0.9226, 0.2429], ["S", "2i", 0.1232, 0.5993, 0.249]], "relaxed_in": "r²SCAN+rVV10", "starting_structure": "a measured one from the Crystallography Open Database"}, "ground_state": {"method": "r²SCAN+rVV10", "program": "dft", "energy_above_hull_meV_per_atom": 127, "band_gap_eV": 3.4, "magnetic_order": "none"}, "notes_on_the_results": {"notes": ["With 2% less and more volume (steps of 0.02 in ln V), and the shape and atoms relaxed, the pressure changes by +0.29 and −0.26 GPa, which is a bulk modulus of 13.8 GPa. Each 1% of volume changes a by 0.08%, b by 0.49% and c by 0.32%, and the angles too.", "The r²SCAN+rVV10 gap changes by −32 meV when squeezed and by +33 meV when stretched, so dE/d ln V is 1.63 eV and dE/dP is −117.4 meV per GPa.", "The least direct gap changes by −19 meV when squeezed and by +20 meV when stretched, so its dE/d ln V is 0.97 eV and its dE/dP is −70.1 meV per GPa.", "A slope of under 1 eV in the volume is within the method's error, so even its sign is unsure.", "The remaining notes are on the crystal's structure and ground state.", "Its volume ends 7% smaller than in the measured structure from which it began. The calculation leaves out thermal and zero-point expansion."]}, "run_times": {"this_property": ["r²SCAN+rVV10 relaxation in a fixed cell, 11 runs (44 atoms, 112 k-points): from 30 s (1 step) to 1.8 min (9 steps) on 16 vCPUs (Intel Xeon), summing to 12 min.", "r²SCAN+rVV10 single point with band energies, 3 runs (44 atoms, 36 k-points): from 15 s (bands at 81 k-points) to 26 s (bands at 88 k-points) on 16 vCPUs (Intel Xeon), summing to 62 s.", "Together these used 3.6 vCPU-hours."]}}